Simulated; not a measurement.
{"formula": "Se", "space_group": "P3_121", "property": "point defect", "of": {"defect": "N on Se's site"}, "method": {"name": "HSE06 supercell at one k-point, with the atoms held where r²SCAN+rVV10 left them after a search in PBEsol, and corrected for its size", "program": "VASP 6.6.1, with our DFT code for the band gap and the permittivities, and pydefect 0.10.1 for the correction", "known_error": "Only two deep acceptors' levels were checked, which were 0.06 and 0.13 eV deeper than measured."}, "notes": ["Charges from +1 to −1 were calculated, in a supercell of 54 atoms whose images lie 12.5 Å apart. There, at one mean-value k-point, away from Γ, VASP relaxed eight defect structures with PBEsol, and then, with r²SCAN+rVV10, the best at each charge that the defect held. A relaxation stops, often at its first step in the second functional, once it is predicted to gain under 4 meV more in the first or 8 meV in the second, and that gain is counted. One that runs out of steps may have up to 50 meV left. The size correction (after Kumagai and Oba) uses a static permittivity of 9.9 to 15.6 by axis.", "Only the nearest neighbours are listed, so longer bonds may be left out."], "caution": "The crystal's structure or ground state is in some doubt; see the notes after the results.", "structure": {"cell": {"a": 4.299, "c": 5.036}, "sites": [["Se", "3a", 0.2282, 0, "1/3"]], "relaxed_in": "r²SCAN+rVV10", "starting_structure": "a measured one from the Crystallography Open Database"}, "values": {"host_band_gap_eV": 1.57, "stable_charges": [1, 0, -1], "transition_levels": [{"charges": "+1/0", "above_valence_band_eV": 0.14, "below_conduction_band_eV": 1.43}, {"charges": "0/-1", "above_valence_band_eV": 0.71, "below_conduction_band_eV": 0.86}]}, "ground_state": {"method": "r²SCAN+rVV10", "program": "our DFT code", "energy_above_hull_meV_per_atom": 0, "magnetic_order": "none"}, "notes_on_the_results": {"notes": ["VASP then ran HSE06 on three of the defect's structures and on the perfect cell, with the atoms held. Those are the states that were stable in r²SCAN or might become so, and the hybrid hasn't tested any other charge. The valence-band top is the perfect cell's highest level, moved by r²SCAN's step from its k-point to the true top, and the gap of 1.6 eV is HSE06's by our DFT code.", "As the Fermi level rises through the gap, the defect's charge goes from +1 to 0, then −1. (+1/0) lies 0.14 eV above the valence-band top and 1.43 eV below the conduction-band bottom. (0/−1) lies 0.71 eV above the valence-band top and 0.86 eV below the conduction-band bottom.", "Counting from the valence-band top, the study from r²SCAN+rVV10's energies, in the same gap, has (+1/0) at 0.19 eV; (0/−1) at 0.60 eV.", "At a charge of −1, it has 2 Se at 1.82 to 1.86 Å, where Se had 2 Se at 2.39 Å, and lies 0.3 Å off the site. At a charge of 0, with one unpaired electron and 62% of the atoms' spin on one N and one Se, it has 2 Se at 1.79 Å, where Se had 2 Se at 2.39 Å, and lies 0.7 Å off the site. At a charge of +1, it has 2 Se at 1.73 to 1.77 Å, where Se had 2 Se at 2.39 Å, and lies 0.9 Å off the site.", "The remaining notes are on the crystal's structure and ground state.", "At its size, the gap in r²SCAN+rVV10 is typically 20 to 40% too narrow, by our tests, and can be under half the real one."]}, "run_times": {"this_property": ["Our DFT code, r²SCAN single point, 2 runs (3 atoms): 6 s (135 k-points) and 7 s (486 k-points) on 4 vCPUs (AMD EPYC).", "Our DFT code, r²SCAN single point with band energies, 6 runs (3 atoms): from 5 s (135 k-points, bands at 32 k-points) to 8 s (135 k-points, bands at 106 k-points) on 4 vCPUs (AMD EPYC), summing to 39 s.", "Our DFT code, HSE06 single point with band energies (3 atoms, 243 k-points, bands at 5 k-points): 43 s on 16 vCPUs (AMD EPYC).", "Our DFT code, r²SCAN DFPT Γ-point phonons, permittivity and Born charges with their ground state (3 atoms, 288 k-points, 12×12×12 k-mesh for the density and further k-points of its own for the field's response): 79 s on 4 vCPUs (AMD EPYC).", "pydefect, finite-size charge corrections, 9 runs: 2 to 3 s each on 4 vCPUs (AMD EPYC), summing to 19 s.", "Its runs, timed or not, include those on the perfect crystal, and the semilocal search for the defect's structures."]}}